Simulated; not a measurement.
{"formula": "SrHfSi3O9", "space_group": "P-6c2", "property": "point defect", "of": {"defect": "Li on Sr's site"}, "method": {"name": "r²SCAN supercell at one k-point, searched from several starting structures in PBEsol, corrected for its size, and set against HSE06's band edges", "program": "VASP 6.6.1, with our DFT code for the band edges and the permittivity, and pydefect 0.10.1 for the correction", "known_error": "Twenty-four acceptors' levels were 0.26 eV from measured ones on average, and mostly too deep; formation energies were 0.5 eV off for Schottky and Frenkel pairs, nearly all in halides, and a like calculation of neutral oxygen vacancies was 0.8 eV off."}, "notes": ["Charges from +1 to −1 were calculated, in a supercell of 84 atoms whose images lie 10.0 Å apart. There, at one mean-value k-point, away from Γ, VASP relaxed nine defect structures with PBEsol, and then, with r²SCAN, the best at each charge that the defect held. A relaxation stops, often at its first step in the second functional, once it is predicted to gain under 4 meV more in the first or 8 meV in the second, and that gain is counted. One that runs out of steps may have up to 50 meV left. The size correction (after Kumagai and Oba) uses a static permittivity of 8.3.", "Only the nearest neighbours are listed, so longer bonds may be left out.", "The remaining notes are on the crystal's structure and ground state.", "The gap in r²SCAN is typically 20 to 30% too narrow, by our tests."], "caution": "Some of these results are doubtful; see the notes after them.", "values": {"stable_charges": null, "transition_levels": null, "formation_energy_with_fermi_level_at_valence_band_top_eV": null, "formation_energy_with_fermi_level_in_mid_gap_eV": null}, "structure": {"cell": {"a": 6.622, "c": 10.036}, "sites": [["Sr", "2a", 0, 0, 0], ["Hf", "2c", "1/3", "2/3", 0], ["Si", "6k", 0.4333, 0.052, 0.25], ["O", "6k", 0.419, 0.2912, 0.25], ["O", "12l", 0.0877, 0.394, 0.1157]], "relaxed_in": "r²SCAN", "starting_structure": "a guess, made by putting other elements into another crystal's structure, and relaxing or resizing it with learned potentials"}, "ground_state": {"method": "r²SCAN", "program": "our DFT code", "energy_above_hull_meV_per_atom": 2, "magnetic_order": "none"}, "notes_on_the_results": {"notes": ["The band edges are HSE06's, by our DFT code, 6.5 eV apart. Aligned by the mean electrostatic potential, HSE06's valence-band top lies 0.81 eV below r²SCAN's, and its conduction-band bottom 0.33 eV above r²SCAN's, whose gap is 5.40 eV with the supercell's settings. These values leave out spin–orbit coupling, which hardly changes the ground state's gap. Unless it is said below, a deep level stays put while those edges move, so its depth changes by that edge's shift.", "The defect's levels aren't settled, since at a charge of +1 a run didn't finish or didn't settle.", "The study goes on without counting those runs of the defect, so none of the numbers below is settled. That leaves no calculated state at a charge of +1, though one there may be stable. It may lie far lower, so any formation energy below may be far too high, and any charge beyond those that were calculated is a guess. As the Fermi level rises through the gap, the defect's charge goes from 0 to −1. (0/−1) lies 1.55 eV above the valence-band top and 5.00 eV below the conduction-band bottom: its hole traps itself on a single O (one with 1 Hf and 1 Si neighbours). That comes from the closed shell's own orbital, counted from the band edge, which avoids the self-interaction that spreads such a carrier. This level moves with that edge, so HSE06's shift is no part of its depth.", "At a charge of −1, it has 4 O at 2.01 to 2.27 Å, where Sr had 6 O at 2.64 Å (of which 3 O are now 3.49 to 4.03 Å away), and lies 1.4 Å off the site. At a charge of 0 the defect has the trapped hole. 81% of its orbital is on one O, with 6% on another O nearby. The first O's bond to Si, of 1.59 Å, lengthens by 0.07 Å, and its bond to Hf, of 1.99 Å, lengthens by 0.28 Å.", "Formation energy, not settled: 0.77 eV with the Fermi level in mid-gap (2.49 eV at the valence-band top and −2.50 eV at the conduction-band bottom), under the conditions of growth that favour the defect most, with chemical potentials, counted from the elements at 0 K, of −3.14 eV for Li and −6.20 eV for Sr, in equilibrium with O₂ gas at 1000 K and 1 bar, solid SrHfSi₂O₇ from OQMD, solid HfSiO₄ from the Materials Project and solid Li₂Si₂O₅ from the Materials Project. Where the energy is below zero, the defect would form until it had moved the Fermi level. These energies put the crystal 2 meV per atom above its competing phases of other formulas, which is within the functional's error, so it is taken as level with them, which narrows the chemical potentials' range or fixes them.", "At a charge of 0 the defect can capture an electron from the conduction-band bottom, which frees 5.00 eV. Its luminescence isn't settled, since its levels aren't, so these numbers are only for information. The atoms then move, by 3.4 amu^½ Å in mass-weighted distance, and give 1.59 eV to phonons, so the emission peaks at 3.40 eV. Of that relaxation, 0.44 eV is the correction for the cell's size, mostly for the ions' polarisation beyond it. The motion and its forces are only those within the cell. By the forces that set off that motion, the phonons' mean energy is 72 meV, and so the Huang–Rhys factor is 22. That makes the band 0.80 eV wide at half its height in the cold, and 0.85 eV at 300 K. The two states' parabolas cross 1.8 eV up, which is the classical barrier to capture without light. Any error in HSE06's gap passes into these energies.", "At a charge of +1 at least one starting structure didn't settle, or rearranged the whole cell, and is left out."]}, "run_times": {"this_property": ["Our DFT code, r²SCAN single point (28 atoms, 48 k-points): 16 s on 4 vCPUs (Intel Xeon).", "Our DFT code, HSE06 single point with band energies (28 atoms, 18 k-points, bands at 1 k-point): 89 s on 16 vCPUs (Intel Xeon).", "Our DFT code, r²SCAN single point with band energies (28 atoms, 75 k-points, bands at 4 k-points): 23 s on 4 vCPUs (Intel Xeon).", "Our DFT code, r²SCAN DFPT Γ-point phonons, permittivity and Born charges with their ground state (28 atoms, 48 k-points, further k-points of its own for the field's response): 80 s on 16 vCPUs (AMD EPYC).", "pydefect, finite-size charge corrections, 16 runs: 2 to 3 s each on 4 vCPUs (AMD EPYC), summing to 44 s.", "Its runs, timed or not, include those on the perfect crystal, and any on an element, but not those behind its hull of competing phases."]}}